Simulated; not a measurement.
{"fragment": "SiCl", "formula": "SiCl", "face": "TaSi₂(10-12)", "about": "Part of a network of reactions for the thermal atomic layer deposition of TaSi2 on itself. The slab was cut from the crystal at rev-vdW-DF2's lattice (a = 4.800, c = 6.586 Å), and is 7.6 Å thick, with its lowest 52% of atoms held and Si outermost. In rev-vdW-DF2 it had the lowest surface energy of 24 endings of 6 low-index faces that aren't polar, each in its smallest cell, at chemical potentials midway between those of the film's equilibria with its two neighbouring solids. In rev-vdW-DF2's tests of this slab with Cl, CO and an adatom, a finer k-mesh than the energies' moved an energy of adsorption by up to 0.009 eV (0.6%), a wider cell (where the site was the same) by 0.01 eV (0.7%), and more held layers by 0.06 eV (3.8%), where the percentages are of those energies' mean size.", "method": "Plane-wave PAW DFT. rev-vdW-DF2 made the structures and vibrations, from starts that learned potentials proposed, and r²SCAN+rVV10, optB88-vdW and RPBE are single points on those structures. optB88-vdW is close kin to rev-vdW-DF2, so their agreement shows little, and RPBE has no dispersion, so it binds large fragments too weakly. A star marks what is adsorbed. Each fragment is alone in its cell on a clean face, where a film that grows is crowded and rough. Energies are electronic, with no zero-point energy unless they say so. The slab is Ta27Si60, with its lowest 45 atoms held, in a cell of 1.53 nm² by 25 Å, with a dipole correction. Its k-mesh is 2×2 shifted for structures and 3×3 shifted for energies, which are extrapolated from a Gaussian smearing of 0.2 eV. Each energy had a search for lower electronic states. rev-vdW-DF2's also tested for a magnet, and the other methods have spin only where it found one. Free molecules and solids were relaxed in rev-vdW-DF2 too, in cells and meshes of their own, and each method has one cutoff for them and the slab. Atoms count as bonded within 1.22 times the sum of their covalent radii plus 0.1 Å, and hollows of different stacking aren't told apart. Wavenumbers are with the slab held still, so by the reduced mass the stretch of a bond to one of its atoms is too low, by up to about half where that atom is much the lighter.", "search": "The learned potential PET-MAD relaxed 40 starts, which were made by docking it at random sites. It then tried 16 changes to the lowest. Another learned potential relaxed 48 more starts. DFT relaxed 3 of the proposed structures.", "known_errors": ["Against 9 binding energies of H, O and small molecules on Ru, Rh and Ir, derived from measurements, the mean absolute error was 0.33 eV (29% of the mean size) in rev-vdW-DF2, 0.49 (43%) in r²SCAN+rVV10, 0.33 (29%) in optB88-vdW and 0.29 (25%) in RPBE. In rev-vdW-DF2, all of them were too strong. RPBE's error is mostly that of NH₃ and two alkanes, which it binds too weakly or not at all. In rev-vdW-DF2, 7 differences between them of over 0.2 eV (0.61 on average) were 25% off, and 100% had the right sign. So rev-vdW-DF2 missed our pass mark (0.2 eV and 25%, with differences under 50% off and 85% right in sign). Trends between faces are barely tested. No measured case had a halogen, a precursor or a large ligand, or was on Mo or a compound.", "A random 75 early fragments were searched again, about three times as hard and from another seed. In rev-vdW-DF2 that found a state over 0.1 eV lower (3% of a mean formation energy) in 6 of them, by at most 0.8 eV. The larger ones among them had had about 50 to 65 starts on PET-MAD, where later ones have 112."], "first_starts_that_became_something_else_on_PET-MAD": {"Cl* + Si*": 7}, "formation_energy_eV": {"reaction": "SiH4(g) + HCl(g) → SiCl* + 2.5 H2(g)", "rev-vdW-DF2": -1.59, "r²SCAN+rVV10": -1.6, "optB88-vdW": -1.46, "RPBE": -1.06, "range": "0.54 eV, 38% of their mean size (0.14 eV without RPBE)", "signs": "agree"}, "in_rev-vdW-DF2": {"bonded": "Si to 2 Si and 2 Ta", "bonds_to_the_slab_Å": {"Si1–Si(s)": [2.4, 2.42], "Si1–Ta(s)": [2.66, 2.71]}, "own_bonds_Å": {"Si1–Cl2": 2.08}, "bader_charge_e": -0.33, "bader_charges_e": {"Si1": 0.4, "Cl2": -0.73}, "work_function_eV": {"clean": 4.94, "with_it": 5.04}, "d_band_centre_of_the_bonded_atoms_when_clean_eV": 0.59, "largest_move_of_a_slab_atom_Å": 0.13, "wavenumbers_cm-1": "66 70 177 205 257 521", "poses_and_their_eV_above_it_on_the_structures_mesh": [["Si to 2 Si and 2 Ta", 0.0], ["Si to 2 Si and 2 Ta", 0.08]], "structure_Å": "Si1 0.00 0.00 0.40; Cl2 -0.46 -0.16 2.42; Ta(s) -1.78 -0.55 -1.57; Ta(s) 1.21 -1.72 -1.23; Si(s) -0.94 1.98 -0.63; Si(s) 2.12 0.79 -0.40"}, "run_times": ["a search for a fragment's poses with the learned potential PET-MAD (89 atoms): 236 s on 16 vCPUs (AMD EPYC).", "relaxations with a learned potential, and not DFT (89 atoms): 4 s on one shared H100.", "rev-vdW-DF2 relaxation of a slab, 4 runs (87 to 89 atoms): 36 to 240 s each on 16 vCPUs (AMD EPYC).", "rev-vdW-DF2 single point on a slab, with a search for lower electronic states, 3 runs (87 to 89 atoms): 24 to 423 s each on 16 vCPUs (AMD EPYC).", "r²SCAN+rVV10 single point on a slab, with a search for lower electronic states, 2 runs (87 to 89 atoms): 135 to 235 s each on 16 vCPUs (AMD EPYC).", "optB88-vdW single point on a slab, with a search for lower electronic states, 2 runs (87 to 89 atoms): 43 to 91 s each on 16 vCPUs (AMD EPYC).", "RPBE single point on a slab, with a search for lower electronic states, 2 runs (87 to 89 atoms): 48 to 80 s each on 16 vCPUs (AMD EPYC).", "rev-vdW-DF2 force constants of an adsorbate by finite differences in the DFT code (89 atoms): 343 s on 16 vCPUs (AMD EPYC)."]}